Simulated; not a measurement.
{"material": "amorphous Ga₀.₈Nb₀.₂O₁.₇ on 4H-SiC", "family": "amorphous insulators on GaN and silicon carbide", "design": {"channel": "4H-SiC", "host": "Ga", "guest": "Nb", "share": 0.2, "nitrogen": 0}, "what": "one periodic stack of amorphous Ga₀.₈Nb₀.₂O₁.₇ and 4H-SiC(0001), with two interfaces", "formula": "Ga32Nb8C120H24O80Si120", "method": "Quenched from the melt with the learned potential PET-MAD, and partly relaxed in r²SCAN with the channel's inner planes held. The barriers use this stack's line-up, HSE06 edges for the channel, and dielectric-dependent PBE0 edges for the vibrating glass. The channel is two mirrored halves, whose backs are capped with hydrogen and face each other across a gap.", "check_against_measurements": {"summary": "Barriers for holes were compared with 18 photoemission values from three groups, mostly of simple oxides on GaN. A change of insulator within one group's values was 0.63 eV off, against 1.03 eV for predicting no change, but among the metal oxides alone it was hardly better than predicting no change. Barriers for electrons failed the same check (1.6 eV off, no better than no change), and oxynitrides, the interface's own dipole and the other properties are unchecked.", "properties": {"barrier for holes": {"bar": "missed, with an error in a change of 0.63 eV, where 0.5 was allowed and predicting no change gives 1.03", "least_change_taken_as_resolved": "0.65 eV"}}, "failed": {"barrier for electrons": "an error in a change of 1.63 eV, against a bar of 0.50 and 1.60 for predicting no change"}}, "known_limit": "Against 12 measured cases on GaN and SiC, ten of this method's conduction edges were within about 0.8 eV, as often high as low. MgO's was about 3 eV too low, and that of an oxide of Al and Ti 1.5 eV too high. So a change in the barrier for electrons between insulators was no better than predicting none.", "caveats": ["By our own rule, a cell is partly crystallised if its cations' strongest Bragg peak is over half a perfect crystal's. Glassy ones have 0.15 to 0.4 of it, and some lie between.", "The hybrid's gaps of these glasses can miss those of real films by about 2 eV either way. Silica's is 9.9 eV against a measured 8.9 (Afanas'ev and Stesmans, 2000), and MgO's barriers on GaN are 2.3 eV for holes and 0.1 for electrons, against a measured 1.2 and 2.8 (Supardan and colleagues, 2019)."], "quench_ps": 14.4, "partly_crystallised": false, "strongest_bragg_peak_of_the_cations": 0.24, "barriers_ev": {"electrons": 0.022, "holes": 2.247}, "r2scan_gap_at_one_k_point_ev": 1.45, "largest_force_left_ev_angstrom": 0.062, "structure_from_learned_potential": {"lattice_angstrom": [[9.228, 5.328, 0.0], [-9.228, 5.328, 0.0], [0.0, 0.0, 46.857]], "sites_fractional": [["Si", 0.9991, 0.505, 0.5833], ["Si", 0.1662, 0.8358, 0.5836], ["Si", 0.0003, 0.0061, 0.5836], ["Si", 0.1641, 0.3381, 0.5825], ["Si", 0.3318, 0.6709, 0.5831], ["Si", 0.3315, 0.1738, 0.5844], ["Si", 0.4964, 0.5058, 0.5838], ["Si", 0.6683, 0.8402, 0.5856], ["Si", 0.5015, 0.0021, 0.5865], ["Si", 0.6658, 0.3418, 0.5846], ["Si", 0.8332, 0.6733, 0.5853], ["Si", 0.8358, 0.1749, 0.5854], ["C", 0.166, 0.6703, 0.5702], ["C", 0.3347, 0.0053, 0.5727], ["C", 0.1655, 0.1705, 0.5705], ["C", 0.3318, 0.5043, 0.5702], ["C", 0.5018, 0.8373, 0.5716], ["C", 0.4985, 0.3385, 0.5711], ["C", 0.6666, 0.6724, 0.5721], ["C", 0.8327, 0.0048, 0.5716], ["C", 0.6659, 0.172, 0.5726], ["C", 0.8327, 0.5067, 0.5714], ["C", 0.9993, 0.8376, 0.5714], ["C", 0.9989, 0.3389, 0.5702], ["Si", 0.1665, 0.667, 0.5305], ["Si", 0.3341, 0.0011, 0.5316], ["Si", 0.1664, 0.167, 0.5306], ["Si", 0.3331, 0.5007, 0.5305], ["Si", 0.5009, 0.8343, 0.5312], ["Si", 0.4997, 0.3339, 0.531], ["Si", 0.6668, 0.6679, 0.5313], ["Si", 0.8328, 0.0007, 0.5312], ["Si", 0.6664, 0.1674, 0.5318], ["Si", 0.833, 0.5012, 0.5311], ["Si", 0.9995, 0.8337, 0.531], ["Si", 0.9995, 0.334, 0.5306], ["C", 0.1667, 0.5, 0.5178], ["C", 0.3333, 0.8333, 0.5178], ["C", 0.1667, 1.0, 0.5178], ["C", 0.3333, 0.3333, 0.5178], ["C", 0.5, 0.6667, 0.5178], ["C", 0.5, 0.1667, 0.5178], ["C", 0.6667, 0.5, 0.5178], ["C", 0.8333, 0.8333, 0.5178], ["C", 0.6667, 1.0, 0.5178], ["C", 0.8333, 0.3333, 0.5178], ["C", 0.0, 0.6667, 0.5178], ["C", 0.0, 0.1667, 0.5178], ["Si", 0.1667, 0.5, 0.4774], ["Si", 0.3333, 0.8333, 0.4774], ["Si", 0.1667, 1.0, 0.4774], ["Si", 0.3333, 0.3333, 0.4774], ["Si", 0.5, 0.6667, 0.4774], ["Si", 0.5, 0.1667, 0.4774], ["Si", 0.6667, 0.5, 0.4774], ["Si", 0.8333, 0.8333, 0.4774], ["Si", 0.6667, 1.0, 0.4774], ["Si", 0.8333, 0.3333, 0.4774], ["Si", 0.0, 0.6667, 0.4774], ["Si", 0.0, 0.1667, 0.4774], ["C", 0.1667, 0.6667, 0.4639], ["C", 0.3333, 0.0, 0.4639], ["C", 0.1667, 0.1667, 0.4639], ["C", 0.3333, 0.5, 0.4639], ["C", 0.5, 0.8333, 0.4639], ["C", 0.5, 0.3333, 0.4639], ["C", 0.6667, 0.6667, 0.4639], ["C", 0.8333, 0.0, 0.4639], ["C", 0.6667, 0.1667, 0.4639], ["C", 0.8333, 0.5, 0.4639], ["C", 0.0, 0.8333, 0.4639], ["C", 0.0, 0.3333, 0.4639], ["Si", 0.1667, 0.6667, 0.4236], ["Si", 0.3333, 0.0, 0.4236], ["Si", 0.1667, 0.1667, 0.4236], ["Si", 0.3333, 0.5, 0.4236], ["Si", 0.5, 0.8333, 0.4236], ["Si", 0.5, 0.3333, 0.4236], ["Si", 0.6667, 0.6667, 0.4236], ["Si", 0.8333, 0.0, 0.4236], ["Si", 0.6667, 0.1667, 0.4236], ["Si", 0.8333, 0.5, 0.4236], ["Si", 0.0, 0.8333, 0.4236], ["Si", 0.0, 0.3333, 0.4236], ["C", 1.0, 0.5, 0.4103], ["C", 0.1667, 0.8333, 0.4103], ["C", 0.0, 0.0, 0.4103], ["C", 0.1667, 0.3333, 0.4103], ["C", 0.3333, 0.6667, 0.4103], ["C", 0.3333, 0.1667, 0.4103], ["C", 0.5, 0.5, 0.4103], ["C", 0.6667, 0.8333, 0.4103], ["C", 0.5, 1.0, 0.4103], ["C", 0.6667, 0.3333, 0.4103], ["C", 0.8333, 0.6667, 0.4103], ["C", 0.8333, 0.1667, 0.4103], ["Si", 1.0, 0.5, 0.3699], ["Si", 0.1667, 0.8333, 0.3699], ["Si", 0.0, 0.0, 0.3699], ["Si", 0.1667, 0.3333, 0.3699], ["Si", 0.3333, 0.6667, 0.3699], ["Si", 0.3333, 0.1667, 0.3699], ["Si", 0.5, 0.5, 0.3699], ["Si", 0.6667, 0.8333, 0.3699], ["Si", 0.5, 1.0, 0.3699], ["Si", 0.6667, 0.3333, 0.3699], ["Si", 0.8333, 0.6667, 0.3699], ["Si", 0.8333, 0.1667, 0.3699], ["C", 0.1667, 0.6667, 0.3565], ["C", 0.3333, 0.0, 0.3565], ["C", 0.1667, 0.1667, 0.3565], ["C", 0.3333, 0.5, 0.3565], ["C", 0.5, 0.8333, 0.3565], ["C", 0.5, 0.3333, 0.3565], ["C", 0.6667, 0.6667, 0.3565], ["C", 0.8333, 0.0, 0.3565], ["C", 0.6667, 0.1667, 0.3565], ["C", 0.8333, 0.5, 0.3565], ["C", 0.0, 0.8333, 0.3565], ["C", 0.0, 0.3333, 0.3565], ["H", 0.1667, 0.6667, 0.3336], ["H", 0.3333, 0.0, 0.3336], ["H", 0.1667, 0.1667, 0.3336], ["H", 0.3333, 0.5, 0.3336], ["H", 0.5, 0.8333, 0.3336], ["H", 0.5, 0.3333, 0.3336], ["H", 0.6667, 0.6667, 0.3336], ["H", 0.8333, 0.0, 0.3336], ["H", 0.6667, 0.1667, 0.3336], ["H", 0.8333, 0.5, 0.3336], ["H", 0.0, 0.8333, 0.3336], ["H", 0.0, 0.3333, 0.3336], ["Si", 0.0048, 0.4966, 0.998], ["Si", 0.1699, 0.8342, 0.9986], ["Si", 0.0008, 0.9992, 0.9988], ["Si", 0.1686, 0.3356, 0.002], ["Si", 0.3364, 0.6676, 0.0005], ["Si", 0.3273, 0.1615, 0.9979], ["Si", 0.4987, 0.5048, 0.9976], ["Si", 0.6692, 0.8334, 0.9988], ["Si", 0.5008, 0.9993, 0.9989], ["Si", 0.6676, 0.3334, 0.0059], ["Si", 0.8343, 0.6702, 0.9989], ["Si", 0.8388, 0.1662, 0.9999], ["C", 0.1676, 0.6669, 0.0124], ["C", 0.3347, 0.0007, 0.0128], ["C", 0.1662, 0.1652, 0.0136], ["C", 0.336, 0.5024, 0.0142], ["C", 0.5037, 0.8351, 0.0133], ["C", 0.4982, 0.3334, 0.0107], ["C", 0.6668, 0.6662, 0.013], ["C", 0.8342, 0.9976, 0.0131], ["C", 0.6681, 0.1663, 0.0128], ["C", 0.8362, 0.5015, 0.0118], ["C", 0.003, 0.8338, 0.0126], ["C", 0.0005, 0.3334, 0.0145], ["Si", 0.1669, 0.6667, 0.0531], ["Si", 0.3328, 0.9997, 0.0531], ["Si", 0.166, 0.1654, 0.0535], ["Si", 0.3343, 0.5012, 0.0538], ["Si", 0.5007, 0.8335, 0.0534], ["Si", 0.4987, 0.3334, 0.0534], ["Si", 0.6664, 0.6671, 0.0532], ["Si", 0.8338, 0.9993, 0.0533], ["Si", 0.6668, 0.166, 0.054], ["Si", 0.8346, 0.501, 0.0537], ["Si", 0.0008, 0.834, 0.0531], ["Si", 0.0003, 0.3335, 0.0539], ["C", 0.1667, 0.5, 0.0671], ["C", 0.3333, 0.8333, 0.0671], ["C", 0.1667, 1.0, 0.0671], ["C", 0.3333, 0.3333, 0.0671], ["C", 0.5, 0.6667, 0.0671], ["C", 0.5, 0.1667, 0.0671], ["C", 0.6667, 0.5, 0.0671], ["C", 0.8333, 0.8333, 0.0671], ["C", 0.6667, 1.0, 0.0671], ["C", 0.8333, 0.3333, 0.0671], ["C", 0.0, 0.6667, 0.0671], ["C", 0.0, 0.1667, 0.0671], ["Si", 0.1667, 0.5, 0.1075], ["Si", 0.3333, 0.8333, 0.1075], ["Si", 0.1667, 1.0, 0.1075], ["Si", 0.3333, 0.3333, 0.1075], ["Si", 0.5, 0.6667, 0.1075], ["Si", 0.5, 0.1667, 0.1075], ["Si", 0.6667, 0.5, 0.1075], ["Si", 0.8333, 0.8333, 0.1075], ["Si", 0.6667, 1.0, 0.1075], ["Si", 0.8333, 0.3333, 0.1075], ["Si", 0.0, 0.6667, 0.1075], ["Si", 0.0, 0.1667, 0.1075], ["C", 0.1667, 0.6667, 0.1209], ["C", 0.3333, 0.0, 0.1209], ["C", 0.1667, 0.1667, 0.1209], ["C", 0.3333, 0.5, 0.1209], ["C", 0.5, 0.8333, 0.1209], ["C", 0.5, 0.3333, 0.1209], ["C", 0.6667, 0.6667, 0.1209], ["C", 0.8333, 0.0, 0.1209], ["C", 0.6667, 0.1667, 0.1209], ["C", 0.8333, 0.5, 0.1209], ["C", 0.0, 0.8333, 0.1209], ["C", 0.0, 0.3333, 0.1209], ["Si", 0.1667, 0.6667, 0.1612], ["Si", 0.3333, 0.0, 0.1612], ["Si", 0.1667, 0.1667, 0.1612], ["Si", 0.3333, 0.5, 0.1612], ["Si", 0.5, 0.8333, 0.1612], ["Si", 0.5, 0.3333, 0.1612], ["Si", 0.6667, 0.6667, 0.1612], ["Si", 0.8333, 0.0, 0.1612], ["Si", 0.6667, 0.1667, 0.1612], ["Si", 0.8333, 0.5, 0.1612], ["Si", 0.0, 0.8333, 0.1612], ["Si", 0.0, 0.3333, 0.1612], ["C", 1.0, 0.5, 0.1745], ["C", 0.1667, 0.8333, 0.1745], ["C", 0.0, 0.0, 0.1745], ["C", 0.1667, 0.3333, 0.1745], ["C", 0.3333, 0.6667, 0.1745], ["C", 0.3333, 0.1667, 0.1745], ["C", 0.5, 0.5, 0.1745], ["C", 0.6667, 0.8333, 0.1745], ["C", 0.5, 1.0, 0.1745], ["C", 0.6667, 0.3333, 0.1745], ["C", 0.8333, 0.6667, 0.1745], ["C", 0.8333, 0.1667, 0.1745], ["Si", 1.0, 0.5, 0.2149], ["Si", 0.1667, 0.8333, 0.2149], ["Si", 0.0, 0.0, 0.2149], ["Si", 0.1667, 0.3333, 0.2149], ["Si", 0.3333, 0.6667, 0.2149], ["Si", 0.3333, 0.1667, 0.2149], ["Si", 0.5, 0.5, 0.2149], ["Si", 0.6667, 0.8333, 0.2149], ["Si", 0.5, 1.0, 0.2149], ["Si", 0.6667, 0.3333, 0.2149], ["Si", 0.8333, 0.6667, 0.2149], ["Si", 0.8333, 0.1667, 0.2149], ["C", 0.1667, 0.6667, 0.2284], ["C", 0.3333, 0.0, 0.2284], ["C", 0.1667, 0.1667, 0.2284], ["C", 0.3333, 0.5, 0.2284], ["C", 0.5, 0.8333, 0.2284], ["C", 0.5, 0.3333, 0.2284], ["C", 0.6667, 0.6667, 0.2284], ["C", 0.8333, 0.0, 0.2284], ["C", 0.6667, 0.1667, 0.2284], ["C", 0.8333, 0.5, 0.2284], ["C", 0.0, 0.8333, 0.2284], ["C", 0.0, 0.3333, 0.2284], ["H", 0.1667, 0.6667, 0.2512], ["H", 0.3333, 0.0, 0.2512], ["H", 0.1667, 0.1667, 0.2512], ["H", 0.3333, 0.5, 0.2512], ["H", 0.5, 0.8333, 0.2512], ["H", 0.5, 0.3333, 0.2512], ["H", 0.6667, 0.6667, 0.2512], ["H", 0.8333, 0.0, 0.2512], ["H", 0.6667, 0.1667, 0.2512], ["H", 0.8333, 0.5, 0.2512], ["H", 0.0, 0.8333, 0.2512], ["H", 0.0, 0.3333, 0.2512], ["O", 0.1642, 0.5259, 0.6582], ["O", 0.7611, 0.5629, 0.8178], ["O", 0.3076, 0.907, 0.9124], ["O", 0.4647, 0.7236, 0.6674], ["O", 0.9143, 0.2337, 0.7757], ["O", 0.5472, 0.5907, 0.7857], ["O", 0.0497, 0.4056, 0.8719], ["O", 0.8419, 0.1607, 0.9661], ["O", 0.1741, 0.0965, 0.9134], ["Nb", 0.7323, 0.0524, 0.7826], ["Ga", 0.2118, 0.9312, 0.7448], ["O", 0.0049, 0.0103, 0.619], ["Nb", 0.3119, 0.2428, 0.7475], ["O", 0.5986, 0.1257, 0.8058], ["O", 0.1567, 0.0439, 0.6678], ["Ga", 0.1733, 0.9412, 0.9313], ["O", 0.3042, 0.1531, 0.9633], ["Ga", 0.9036, 0.8625, 0.7625], ["Ga", 0.8538, 0.8545, 0.6409], ["O", 0.5028, 0.344, 0.7676], ["O", 0.7807, 0.9413, 0.7599], ["O", 0.6428, 0.4927, 0.6661], ["Ga", 0.8826, 0.3912, 0.8873], ["Ga", 0.9479, 0.2582, 0.8417], ["Ga", 0.0235, 0.0143, 0.6985], ["O", 0.7459, 0.3867, 0.7711], ["O", 0.9935, 0.5062, 0.6184], ["O", 0.2212, 0.3135, 0.7696], ["O", 0.8242, 0.0809, 0.8204], ["Ga", 0.1585, 0.6655, 0.7614], ["O", 0.3223, 0.0749, 0.7176], ["Ga", 0.5464, 0.1941, 0.7749], ["O", 0.0624, 0.2594, 0.9208], ["O", 0.6429, 0.1149, 0.753], ["Ga", 0.32, 0.0397, 0.6797], ["O", 0.5091, 0.7517, 0.7351], ["O", 0.1714, 0.341, 0.9678], ["O", 0.8594, 0.9038, 0.6771], ["Ga", 0.5852, 0.145, 0.8448], ["O", 0.7862, 0.2803, 0.8527], ["O", 0.9907, 0.7921, 0.9161], ["O", 0.2954, 0.8514, 0.672], ["Ga", 0.5663, 0.9022, 0.647], ["O", 0.2655, 0.5308, 0.7082], ["O", 0.8547, 0.544, 0.8749], ["Ga", 0.3536, 0.5478, 0.6438], ["O", 0.4885, 0.5123, 0.9633], ["O", 0.0052, 0.1272, 0.8576], ["O", 0.0862, 0.419, 0.8192], ["Ga", 0.0083, 0.7324, 0.8802], ["O", 0.4822, 0.5062, 0.6188], ["Ga", 0.7131, 0.4458, 0.8484], ["O", 0.6729, 0.322, 0.7137], ["O", 0.3289, 0.0925, 0.7693], ["Ga", 0.116, 0.4, 0.7807], ["O", 0.8367, 0.6846, 0.9648], ["Nb", 0.8938, 0.9326, 0.8365], ["Nb", 0.3817, 0.7244, 0.7073], ["Ga", 0.1989, 0.3473, 0.6934], ["O", 0.4331, 0.7555, 0.9156], ["O", 0.5395, 0.2874, 0.8494], ["O", 0.8519, 0.1881, 0.6194], ["O", 0.9787, 0.6505, 0.6642], ["Ga", 0.4889, 0.3512, 0.6408], ["O", 0.9866, 0.8558, 0.8568], ["Ga", 0.0212, 0.1112, 0.8967], ["O", 0.8144, 0.3142, 0.9199], ["O", 0.0451, 0.2351, 0.6666], ["O", 0.0067, 0.4846, 0.964], ["O", 0.8793, 0.2453, 0.7155], ["Ga", 0.3604, 0.8131, 0.8841], ["O", 0.8557, 0.9511, 0.908], ["Ga", 0.1612, 0.1922, 0.947], ["O", 0.5053, 0.9882, 0.6208], ["Nb", 0.6816, 0.5285, 0.7813], ["O", 0.699, 0.8094, 0.843], ["O", 0.3262, 0.1958, 0.6193], ["O", 0.5071, 0.9566, 0.8585], ["O", 0.3264, 0.6703, 0.6179], ["O", 0.0336, 0.9266, 0.7324], ["Ga", 0.1754, 0.5589, 0.8497], ["O", 0.6532, 0.6713, 0.9176], ["Ga", 0.5498, 0.37, 0.6968], ["O", 0.35, 0.6785, 0.9654], ["Ga", 0.5361, 0.8226, 0.837], ["O", 0.8336, 0.3493, 0.6623], ["O", 0.2662, 0.7839, 0.728], ["Ga", 0.9511, 0.3152, 0.9433], ["O", 0.7975, 0.6676, 0.7556], ["Nb", 0.1528, 0.6964, 0.649], ["O", 0.1646, 0.7138, 0.8682], ["O", 0.6711, 0.8233, 0.9632], ["Ga", 0.9917, 0.3414, 0.6417], ["Ga", 0.5017, 0.6656, 0.942], ["O", 0.6226, 0.0224, 0.6783], ["O", 0.2774, 0.6099, 0.7793], ["Ga", 0.8047, 0.5069, 0.6472], ["Ga", 0.3685, 0.8421, 0.9444], ["O", 0.3302, 0.3783, 0.6621], ["O", 0.1583, 0.3364, 0.6174], ["O", 0.5528, 0.86, 0.7977], ["O", 0.8333, 0.6847, 0.6211], ["O", 0.48, 0.2135, 0.6688], ["Nb", 0.7337, 0.215, 0.6921], ["O", 0.4193, 0.3843, 0.7183], ["O", 0.1609, 0.8181, 0.6182], ["O", 0.1088, 0.7932, 0.7715], ["O", 0.0048, 0.9989, 0.9632], ["O", 0.6825, 0.8503, 0.6219], ["Ga", 0.1566, 0.1807, 0.6419], ["Ga", 0.8514, 0.3279, 0.7504], ["O", 0.9487, 0.9174, 0.8], ["O", 0.6605, 0.3702, 0.6192], ["O", 0.1406, 0.1949, 0.7173], ["O", 0.0431, 0.4775, 0.7515], ["Nb", 0.8196, 0.8039, 0.934], ["Ga", 0.4735, 0.6994, 0.7743], ["O", 0.3716, 0.674, 0.8532], ["O", 0.1886, 0.8396, 0.9633], ["O", 0.502, 0.9978, 0.9646]]}, "structure_after_r2scan": {"lattice_angstrom": [[9.228, 5.328, 0.0], [-9.228, 5.328, 0.0], [0.0, 0.0, 46.857]], "sites_fractional": [["Si", 0.9998, 0.5017, 0.5837], ["Si", 0.1661, 0.833, 0.5839], ["Si", 0.9999, 0.0026, 0.5839], ["Si", 0.1658, 0.3366, 0.5831], ["Si", 0.3317, 0.6683, 0.5834], ["Si", 0.3321, 0.1699, 0.5848], ["Si", 0.4973, 0.5023, 0.5844], ["Si", 0.6676, 0.8363, 0.5854], ["Si", 0.5005, 0.9982, 0.5867], ["Si", 0.6659, 0.3379, 0.5852], ["Si", 0.8325, 0.6691, 0.5855], ["Si", 0.8369, 0.1717, 0.586], ["C", 0.1659, 0.6679, 0.5704], ["C", 0.3343, 0.0024, 0.5727], ["C", 0.1659, 0.1683, 0.5711], ["C", 0.3329, 0.5023, 0.5706], ["C", 0.5011, 0.8342, 0.5716], ["C", 0.499, 0.3354, 0.5715], ["C", 0.6664, 0.6689, 0.5722], ["C", 0.8327, 0.002, 0.5718], ["C", 0.6664, 0.169, 0.5732], ["C", 0.8329, 0.5031, 0.5719], ["C", 0.999, 0.8347, 0.5717], ["C", 1.0, 0.3362, 0.5706], ["Si", 0.1664, 0.6665, 0.5306], ["Si", 0.334, 0.0006, 0.5316], ["Si", 0.1664, 0.1666, 0.5309], ["Si", 0.3333, 0.5004, 0.5307], ["Si", 0.5007, 0.8336, 0.5312], ["Si", 0.4998, 0.3334, 0.5312], ["Si", 0.6666, 0.6672, 0.5314], ["Si", 0.8328, 0.0003, 0.5313], ["Si", 0.6665, 0.1669, 0.532], ["Si", 0.8331, 0.5006, 0.5312], ["Si", 0.9994, 0.8331, 0.5311], ["Si", 0.9997, 0.3337, 0.5308], ["C", 0.1667, 0.5, 0.5178], ["C", 0.3333, 0.8333, 0.5178], ["C", 0.1667, 1.0, 0.5178], ["C", 0.3333, 0.3333, 0.5178], ["C", 0.5, 0.6667, 0.5178], ["C", 0.5, 0.1667, 0.5178], ["C", 0.6667, 0.5, 0.5178], ["C", 0.8333, 0.8333, 0.5178], ["C", 0.6667, 1.0, 0.5178], ["C", 0.8333, 0.3333, 0.5178], ["C", 0.0, 0.6667, 0.5178], ["C", 0.0, 0.1667, 0.5178], ["Si", 0.1667, 0.5, 0.4774], ["Si", 0.3333, 0.8333, 0.4774], ["Si", 0.1667, 1.0, 0.4774], ["Si", 0.3333, 0.3333, 0.4774], ["Si", 0.5, 0.6667, 0.4774], ["Si", 0.5, 0.1667, 0.4774], ["Si", 0.6667, 0.5, 0.4774], ["Si", 0.8333, 0.8333, 0.4774], ["Si", 0.6667, 1.0, 0.4774], ["Si", 0.8333, 0.3333, 0.4774], ["Si", 0.0, 0.6667, 0.4774], ["Si", 0.0, 0.1667, 0.4774], ["C", 0.1667, 0.6667, 0.4639], ["C", 0.3333, 0.0, 0.4639], ["C", 0.1667, 0.1667, 0.4639], ["C", 0.3333, 0.5, 0.4639], ["C", 0.5, 0.8333, 0.4639], ["C", 0.5, 0.3333, 0.4639], ["C", 0.6667, 0.6667, 0.4639], ["C", 0.8333, 0.0, 0.4639], ["C", 0.6667, 0.1667, 0.4639], ["C", 0.8333, 0.5, 0.4639], ["C", 0.0, 0.8333, 0.4639], ["C", 0.0, 0.3333, 0.4639], ["Si", 0.1667, 0.6667, 0.4236], ["Si", 0.3333, 0.0, 0.4236], ["Si", 0.1667, 0.1667, 0.4236], ["Si", 0.3333, 0.5, 0.4236], ["Si", 0.5, 0.8333, 0.4236], ["Si", 0.5, 0.3333, 0.4236], ["Si", 0.6667, 0.6667, 0.4236], ["Si", 0.8333, 0.0, 0.4236], ["Si", 0.6667, 0.1667, 0.4236], ["Si", 0.8333, 0.5, 0.4236], ["Si", 0.0, 0.8333, 0.4236], ["Si", 0.0, 0.3333, 0.4236], ["C", 1.0, 0.5, 0.4103], ["C", 0.1667, 0.8333, 0.4103], ["C", 0.0, 0.0, 0.4103], ["C", 0.1667, 0.3333, 0.4103], ["C", 0.3333, 0.6667, 0.4103], ["C", 0.3333, 0.1667, 0.4103], ["C", 0.5, 0.5, 0.4103], ["C", 0.6667, 0.8333, 0.4103], ["C", 0.5, 1.0, 0.4103], ["C", 0.6667, 0.3333, 0.4103], ["C", 0.8333, 0.6667, 0.4103], ["C", 0.8333, 0.1667, 0.4103], ["Si", 1.0, 0.5, 0.3699], ["Si", 0.1667, 0.8333, 0.3699], ["Si", 0.0, 0.0, 0.3699], ["Si", 0.1667, 0.3333, 0.3699], ["Si", 0.3333, 0.6667, 0.3699], ["Si", 0.3333, 0.1667, 0.3699], ["Si", 0.5, 0.5, 0.3699], ["Si", 0.6667, 0.8333, 0.3699], ["Si", 0.5, 1.0, 0.3699], ["Si", 0.6667, 0.3333, 0.3699], ["Si", 0.8333, 0.6667, 0.3699], ["Si", 0.8333, 0.1667, 0.3699], ["C", 0.1667, 0.6667, 0.3565], ["C", 0.3333, 0.0, 0.3565], ["C", 0.1667, 0.1667, 0.3565], ["C", 0.3333, 0.5, 0.3565], ["C", 0.5, 0.8333, 0.3565], ["C", 0.5, 0.3333, 0.3565], ["C", 0.6667, 0.6667, 0.3565], ["C", 0.8333, 0.0, 0.3565], ["C", 0.6667, 0.1667, 0.3565], ["C", 0.8333, 0.5, 0.3565], ["C", 0.0, 0.8333, 0.3565], ["C", 0.0, 0.3333, 0.3565], ["H", 0.1667, 0.6667, 0.3336], ["H", 0.3333, 0.0, 0.3336], ["H", 0.1667, 0.1667, 0.3336], ["H", 0.3333, 0.5, 0.3336], ["H", 0.5, 0.8333, 0.3336], ["H", 0.5, 0.3333, 0.3336], ["H", 0.6667, 0.6667, 0.3336], ["H", 0.8333, 0.0, 0.3336], ["H", 0.6667, 0.1667, 0.3336], ["H", 0.8333, 0.5, 0.3336], ["H", 0.0, 0.8333, 0.3336], ["H", 0.0, 0.3333, 0.3336], ["Si", 0.0051, 0.4949, 0.9988], ["Si", 0.1685, 0.8321, 0.9987], ["Si", 0.9988, 0.9956, 0.9993], ["Si", 0.1646, 0.3307, 0.0017], ["Si", 0.3341, 0.6641, 0.0011], ["Si", 0.328, 0.1622, 0.9987], ["Si", 0.4968, 0.4996, 0.9991], ["Si", 0.6672, 0.829, 0.999], ["Si", 0.4983, 0.9956, 0.9987], ["Si", 0.6668, 0.3312, 0.0061], ["Si", 0.8332, 0.6663, 0.0], ["Si", 0.8368, 0.1638, 0.9999], ["C", 0.1671, 0.666, 0.0129], ["C", 0.3338, 0.999, 0.0127], ["C", 0.1646, 0.1629, 0.0139], ["C", 0.3324, 0.4978, 0.0142], ["C", 0.5023, 0.8321, 0.0133], ["C", 0.4983, 0.3313, 0.012], ["C", 0.6656, 0.6632, 0.0134], ["C", 0.8321, 0.9949, 0.013], ["C", 0.6661, 0.1633, 0.0126], ["C", 0.8357, 0.4988, 0.0123], ["C", 0.0017, 0.831, 0.0129], ["C", 0.999, 0.3304, 0.0148], ["Si", 0.1668, 0.6666, 0.0532], ["Si", 0.3327, 0.9993, 0.053], ["Si", 0.1655, 0.1651, 0.0536], ["Si", 0.3333, 0.5001, 0.0539], ["Si", 0.5006, 0.8331, 0.0534], ["Si", 0.499, 0.333, 0.0537], ["Si", 0.6662, 0.6666, 0.0534], ["Si", 0.8334, 0.9988, 0.0532], ["Si", 0.6663, 0.1655, 0.0539], ["Si", 0.8343, 0.5002, 0.0538], ["Si", 0.0008, 0.8336, 0.0532], ["Si", 0.0001, 0.3329, 0.054], ["C", 0.1667, 0.5, 0.0671], ["C", 0.3333, 0.8333, 0.0671], ["C", 0.1667, 1.0, 0.0671], ["C", 0.3333, 0.3333, 0.0671], ["C", 0.5, 0.6667, 0.0671], ["C", 0.5, 0.1667, 0.0671], ["C", 0.6667, 0.5, 0.0671], ["C", 0.8333, 0.8333, 0.0671], ["C", 0.6667, 1.0, 0.0671], ["C", 0.8333, 0.3333, 0.0671], ["C", 0.0, 0.6667, 0.0671], ["C", 0.0, 0.1667, 0.0671], ["Si", 0.1667, 0.5, 0.1075], ["Si", 0.3333, 0.8333, 0.1075], ["Si", 0.1667, 1.0, 0.1075], ["Si", 0.3333, 0.3333, 0.1075], ["Si", 0.5, 0.6667, 0.1075], ["Si", 0.5, 0.1667, 0.1075], ["Si", 0.6667, 0.5, 0.1075], ["Si", 0.8333, 0.8333, 0.1075], ["Si", 0.6667, 1.0, 0.1075], ["Si", 0.8333, 0.3333, 0.1075], ["Si", 0.0, 0.6667, 0.1075], ["Si", 0.0, 0.1667, 0.1075], ["C", 0.1667, 0.6667, 0.1209], ["C", 0.3333, 0.0, 0.1209], ["C", 0.1667, 0.1667, 0.1209], ["C", 0.3333, 0.5, 0.1209], ["C", 0.5, 0.8333, 0.1209], ["C", 0.5, 0.3333, 0.1209], ["C", 0.6667, 0.6667, 0.1209], ["C", 0.8333, 0.0, 0.1209], ["C", 0.6667, 0.1667, 0.1209], ["C", 0.8333, 0.5, 0.1209], ["C", 0.0, 0.8333, 0.1209], ["C", 0.0, 0.3333, 0.1209], ["Si", 0.1667, 0.6667, 0.1612], ["Si", 0.3333, 0.0, 0.1612], ["Si", 0.1667, 0.1667, 0.1612], ["Si", 0.3333, 0.5, 0.1612], ["Si", 0.5, 0.8333, 0.1612], ["Si", 0.5, 0.3333, 0.1612], ["Si", 0.6667, 0.6667, 0.1612], ["Si", 0.8333, 0.0, 0.1612], ["Si", 0.6667, 0.1667, 0.1612], ["Si", 0.8333, 0.5, 0.1612], ["Si", 0.0, 0.8333, 0.1612], ["Si", 0.0, 0.3333, 0.1612], ["C", 1.0, 0.5, 0.1745], ["C", 0.1667, 0.8333, 0.1745], ["C", 0.0, 0.0, 0.1745], ["C", 0.1667, 0.3333, 0.1745], ["C", 0.3333, 0.6667, 0.1745], ["C", 0.3333, 0.1667, 0.1745], ["C", 0.5, 0.5, 0.1745], ["C", 0.6667, 0.8333, 0.1745], ["C", 0.5, 1.0, 0.1745], ["C", 0.6667, 0.3333, 0.1745], ["C", 0.8333, 0.6667, 0.1745], ["C", 0.8333, 0.1667, 0.1745], ["Si", 1.0, 0.5, 0.2149], ["Si", 0.1667, 0.8333, 0.2149], ["Si", 0.0, 0.0, 0.2149], ["Si", 0.1667, 0.3333, 0.2149], ["Si", 0.3333, 0.6667, 0.2149], ["Si", 0.3333, 0.1667, 0.2149], ["Si", 0.5, 0.5, 0.2149], ["Si", 0.6667, 0.8333, 0.2149], ["Si", 0.5, 1.0, 0.2149], ["Si", 0.6667, 0.3333, 0.2149], ["Si", 0.8333, 0.6667, 0.2149], ["Si", 0.8333, 0.1667, 0.2149], ["C", 0.1667, 0.6667, 0.2284], ["C", 0.3333, 0.0, 0.2284], ["C", 0.1667, 0.1667, 0.2284], ["C", 0.3333, 0.5, 0.2284], ["C", 0.5, 0.8333, 0.2284], ["C", 0.5, 0.3333, 0.2284], ["C", 0.6667, 0.6667, 0.2284], ["C", 0.8333, 0.0, 0.2284], ["C", 0.6667, 0.1667, 0.2284], ["C", 0.8333, 0.5, 0.2284], ["C", 0.0, 0.8333, 0.2284], ["C", 0.0, 0.3333, 0.2284], ["H", 0.1667, 0.6667, 0.2512], ["H", 0.3333, 0.0, 0.2512], ["H", 0.1667, 0.1667, 0.2512], ["H", 0.3333, 0.5, 0.2512], ["H", 0.5, 0.8333, 0.2512], ["H", 0.5, 0.3333, 0.2512], ["H", 0.6667, 0.6667, 0.2512], ["H", 0.8333, 0.0, 0.2512], ["H", 0.6667, 0.1667, 0.2512], ["H", 0.8333, 0.5, 0.2512], ["H", 0.0, 0.8333, 0.2512], ["H", 0.0, 0.3333, 0.2512], ["O", 0.167, 0.5201, 0.6597], ["O", 0.6997, 0.5178, 0.8186], ["O", 0.2897, 0.8668, 0.911], ["O", 0.4576, 0.6986, 0.6673], ["O", 0.8859, 0.1803, 0.7741], ["O", 0.5119, 0.5338, 0.7783], ["O", 0.0305, 0.3436, 0.8701], ["O", 0.8421, 0.1611, 0.9661], ["O", 0.1635, 0.0602, 0.9139], ["Nb", 0.7108, 0.9947, 0.782], ["Ga", 0.1923, 0.8809, 0.7434], ["O", 0.0029, 0.0034, 0.6196], ["Nb", 0.2861, 0.1885, 0.7479], ["O", 0.5723, 0.0651, 0.8069], ["O", 0.1582, 0.0285, 0.6683], ["Ga", 0.1489, 0.8942, 0.9283], ["O", 0.3123, 0.1635, 0.9645], ["Ga", 0.8917, 0.8089, 0.7628], ["Ga", 0.8469, 0.8441, 0.6401], ["O", 0.4811, 0.2873, 0.766], ["O", 0.7632, 0.8841, 0.7607], ["O", 0.643, 0.4738, 0.6686], ["Ga", 0.8617, 0.3283, 0.8855], ["Ga", 0.9304, 0.1984, 0.8401], ["Ga", 0.0155, 0.9825, 0.6984], ["O", 0.7209, 0.335, 0.7768], ["O", 0.9984, 0.5012, 0.619], ["O", 0.1957, 0.2578, 0.7706], ["O", 0.8081, 0.0245, 0.8182], ["Ga", 0.1194, 0.6086, 0.7584], ["O", 0.3085, 0.034, 0.7182], ["Ga", 0.5191, 0.1376, 0.7769], ["O", 0.0639, 0.2344, 0.9201], ["O", 0.6208, 0.0704, 0.7539], ["Ga", 0.3205, 0.0207, 0.6796], ["O", 0.4809, 0.732, 0.7343], ["O", 0.1559, 0.3235, 0.9672], ["O", 0.8542, 0.8781, 0.677], ["Ga", 0.5696, 0.088, 0.8458], ["O", 0.7635, 0.1891, 0.8571], ["O", 0.9678, 0.7457, 0.9152], ["O", 0.2969, 0.833, 0.672], ["Ga", 0.546, 0.8755, 0.6459], ["O", 0.2562, 0.4924, 0.7104], ["O", 0.8318, 0.4811, 0.8712], ["Ga", 0.3432, 0.5253, 0.6425], ["O", 0.4836, 0.4994, 0.9648], ["O", 0.9905, 0.0709, 0.8566], ["O", 0.0618, 0.3635, 0.8175], ["Ga", 0.9804, 0.6675, 0.8808], ["O", 0.4836, 0.4983, 0.6196], ["Ga", 0.6741, 0.4042, 0.8485], ["O", 0.6714, 0.2956, 0.716], ["O", 0.3004, 0.039, 0.7701], ["Ga", 0.0838, 0.3444, 0.7784], ["O", 0.8349, 0.6753, 0.9657], ["Nb", 0.8738, 0.8753, 0.837], ["Nb", 0.3552, 0.6854, 0.7051], ["Ga", 0.2101, 0.3168, 0.6946], ["O", 0.4276, 0.7321, 0.916], ["O", 0.5235, 0.2295, 0.8516], ["O", 0.8573, 0.1836, 0.62], ["O", 0.9791, 0.6416, 0.6644], ["Ga", 0.4906, 0.3404, 0.6421], ["O", 0.9565, 0.7881, 0.8569], ["Ga", 0.0182, 0.0837, 0.8962], ["O", 0.8457, 0.3329, 0.9217], ["O", 0.0521, 0.2237, 0.6668], ["O", 0.0166, 0.485, 0.9651], ["O", 0.8465, 0.1896, 0.7142], ["Ga", 0.3365, 0.7606, 0.8843], ["O", 0.8504, 0.9273, 0.9081], ["Ga", 0.1593, 0.1714, 0.9471], ["O", 0.4985, 0.9785, 0.621], ["Nb", 0.6514, 0.4766, 0.78], ["O", 0.6779, 0.7638, 0.8446], ["O", 0.3276, 0.1871, 0.6201], ["O", 0.478, 0.8965, 0.858], ["O", 0.3241, 0.664, 0.6185], ["O", 0.0216, 0.8916, 0.7326], ["Ga", 0.1541, 0.5001, 0.8489], ["O", 0.6407, 0.6467, 0.9186], ["Ga", 0.5504, 0.3484, 0.6992], ["O", 0.3473, 0.6707, 0.966], ["Ga", 0.5103, 0.7649, 0.8365], ["O", 0.8404, 0.3426, 0.663], ["O", 0.2232, 0.7291, 0.7253], ["Ga", 0.9738, 0.3152, 0.9449], ["O", 0.782, 0.614, 0.7556], ["Nb", 0.1505, 0.6858, 0.6479], ["O", 0.1394, 0.6496, 0.8701], ["O", 0.6663, 0.8103, 0.9633], ["Ga", 0.9967, 0.3327, 0.6429], ["Ga", 0.4914, 0.6456, 0.943], ["O", 0.6133, 0.0006, 0.6762], ["O", 0.2427, 0.557, 0.7765], ["Ga", 0.8052, 0.4964, 0.648], ["Ga", 0.3677, 0.8308, 0.9441], ["O", 0.3341, 0.361, 0.6623], ["O", 0.1668, 0.3391, 0.6185], ["O", 0.5288, 0.8004, 0.7972], ["O", 0.83, 0.6759, 0.6214], ["O", 0.4843, 0.1952, 0.6704], ["Nb", 0.7231, 0.191, 0.6894], ["O", 0.3978, 0.3369, 0.7181], ["O", 0.1599, 0.8142, 0.6185], ["O", 0.0834, 0.745, 0.7706], ["O", 0.0017, 0.9899, 0.964], ["O", 0.6778, 0.8411, 0.6218], ["Ga", 0.1572, 0.1655, 0.642], ["Ga", 0.8073, 0.2705, 0.7503], ["O", 0.9272, 0.8569, 0.8007], ["O", 0.6611, 0.3626, 0.6202], ["O", 0.1251, 0.159, 0.7177], ["O", 0.0009, 0.4204, 0.7506], ["Nb", 0.8064, 0.7803, 0.9344], ["Ga", 0.4392, 0.649, 0.7715], ["O", 0.3489, 0.6144, 0.8532], ["O", 0.186, 0.8337, 0.9633], ["O", 0.4975, 0.9881, 0.9643]]}, "definitions": "The barrier for holes is the channel's valence edge less the insulator's, and that for electrons is the insulator's conduction edge less the channel's. By our own rule, the glass's valence edge passes over one filled level for every 20 anions, which in oxides usually puts it 0.2 to 0.7 eV under the highest, and with nitrogen can put it further. Its conduction edge passes over up to as many empty levels that are spread over fewer than ten atoms.", "run_times": ["r²SCAN and HSE06 on the channel's crystal (8 atoms): 8 s on 16 vCPUs (Intel Xeon).", "melt, quench and vibrations of the glass with PET-MAD, 6 runs (119 atoms): 2,538 to 2,994 s each on 4 vCPUs (AMD EPYC).", "r²SCAN relaxation of the glass in the DFT code, 6 runs (119 atoms): 226 to 784 s each on 16 vCPUs (AMD EPYC).", "levels of the glass in the DFT code, once with HSE06 and twice with dielectric-dependent PBE0, 6 runs (119 atoms): 378 to 863 s each on 16 vCPUs (AMD EPYC, Intel Xeon).", "melt and quench of the insulator on the channel with PET-MAD, 10 runs (288 atoms): 868 to 2,903 s each on 16 vCPUs (AMD EPYC, Intel Xeon).", "r²SCAN relaxation of the stack in the DFT code, 10 runs (384 atoms): 240 to 805 s each on 16 vCPUs (AMD EPYC, Intel Xeon)."]}